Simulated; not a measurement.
{"formula": "PtN2", "space_group": "Pa-3", "property": "spin–orbit splittings at the band edges", "method": {"name": "r²SCAN with spin–orbit coupling", "program": "dft", "known_error": "In our tests on 11 semiconductors with no atom heavier than tellurium, r²SCAN's split-off energies were typically 5% under the measured ones (in Carrier and Wei, arXiv:cond-mat/0403409), while its gaps are usually too narrow, and its spin splittings have had only one test against measurement (Sakano et al., arXiv:1205.3005)."}, "notes": ["The bands, and so the gap, were made self-consistent with spin–orbit coupling, with no atom moved.", "The crystal has an inversion, which with time reversal keeps every level twofold, so no band's spins are split.", "Coordinates of k are in the reciprocal axes of the conventional cell.", "The remaining notes are on the crystal's structure and ground state.", "The gap in r²SCAN is typically 20 to 30% too narrow, by our tests."], "caution": "The crystal's structure or ground state is in some doubt; see the notes after the results.", "structure": {"cell": {"a": 4.82}, "sites": [["Pt", "4a", 0, 0, 0], ["N", "8c", 0.4152, 0.4152, 0.4152]], "relaxed_in": "r²SCAN", "starting_structure": "a calculated one from the Open Quantum Materials Database"}, "values": {"r²SCAN_gap_without_the_coupling_eV": 1.66, "r²SCAN_gap_with_the_coupling_eV": 1.63, "valence_top_at": "near k = (0.5, 0.49, 0.01)", "conduction_bottom_at": "R", "valence_spin_splitting_meV": 0, "valence_spin_splitting_coefficient_α_eV_Å": 0, "conduction_spin_splitting_meV": 0, "conduction_spin_splitting_coefficient_α_eV_Å": 0}, "ground_state": {"method": "r²SCAN", "program": "dft", "energy_above_hull_meV_per_atom": 359, "magnetic_order": "none"}, "notes_on_the_results": {"notes": ["Without the coupling, neither edge is a threefold level that lies clear of the other bands, so no split-off energy is given.", "The remaining notes are on the crystal's structure and ground state.", "Learned potentials relaxed some other structures of this formula and put them higher, and DFT didn't calculate them, so one may still be lower."]}, "run_times": {"this_property": ["r²SCAN+SOC single point with band energies (12 atoms, 5×5×5 k-mesh, with a search for the band edges over many further k-points): 93 s on 16 vCPUs (AMD EPYC)."]}}